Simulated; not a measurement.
{"formula": "Ti5Rh2In4", "space_group": "Pbam", "property": "optical response and colour of a metal", "method": {"name": "r²SCAN", "program": "dft", "known_error": "In our tests on 21 metals, its reflectance near 633 nm missed the measured one by 4 percentage points in the median, but by 19 to 28 in copper, TiN and AuAl₂, and in an earlier test by 38 in VN."}, "notes": ["The spectrum is that of independent particles, without local fields or spin–orbit coupling. The free electrons' damping isn't calculated, but taken as 0.1 eV. The transitions between bands are smeared by 0.1 eV, and their lifetimes, which would smooth peaks and dips, are left out.", "A reflectance is a flat surface's at normal incidence, and the colour is that of its mirror reflection in daylight. They and ε are means over polarisations. The film is free-standing and has that mean ε, and the sunlight is AM1.5G. The sphere is far smaller than the wavelength, and a value for a range is a mean over photon energy.", "The lowest plasmon is taken as the first energy at which ε₁ rises through zero with an ε₂ under 2, or under 5 if that zero is sharp. The strongest peak of energy loss can lie far higher. Over 8 eV ε₁ often grazes zero, so the plasmon can be many eV wide, and another zero could have counted. Its energy hasn't been tested against measurement."], "structure": {"cell": {"a": 7.307, "b": 17.003, "c": 3.152}, "sites": [["Ti", "2a", 0, 0, 0], ["Ti", "4g", 0.1535, 0.4196, 0], ["Ti", "4g", 0.2238, 0.7224, 0], ["Rh", "4h", 0.0667, 0.3074, 0.5], ["In", "4h", 0.0475, 0.8511, 0.5], ["In", "4h", 0.1876, 0.5652, 0.5]], "relaxed_in": "r²SCAN", "starting_structure": "a guess, made by putting other elements into another crystal's structure, and relaxing or resizing it with learned potentials"}, "values": {"unscreened_plasma_energy_of_free_electrons_eV": 2.44, "least_unscreened_plasma_energy_over_polarisations_eV": 1.52, "polarisation_of_plasmon_and_onset": "along c", "lowest_plasmon_eV": 13.38, "interband_onset_eV": null, "reflectance_percent": {"450 nm": 50, "550 nm": 53, "633 nm": 55, "650 nm": 55}, "permittivity_at_633_nm": {"ε1": 0.87, "ε2": 22}, "interband_ε2": {"0.5 eV": 69, "0.75 eV": 53, "1 eV": 43, "1.25 eV": 33, "1.5 eV": 29, "2 eV": 22, "3 eV": 14, "5 eV": 13}, "colour_CIELAB": {"L*": 78, "a*": 1, "b*": 3, "C*": 3}, "sunlight_absorbed_by_an_opaque_piece_percent": 43, "daylight_through_a_10_nm_film_percent": 23, "width_of_hyperbolic_range_eV": 0.0, "absorption_of_a_small_sphere_in_water_um2_per_um3": {"400 to 700 nm": 15, "700 to 1350 nm": 4.5}, "mean_interband_ε2_from_800_to_2500_nm": 44}, "ground_state": {"method": "r²SCAN", "program": "dft", "energy_above_hull_meV_per_atom": 0, "magnetic_order": "none"}, "notes_on_the_results": {"notes": ["The free electrons' plasma energy is 2.44 eV (1.7 along a, 1.5 along b and 3.5 along c). The plasmon is given for light polarised along c, where the crystal conducts best. That polarisation's ε₁ first rises through zero at 1.18 eV, but with an ε₂ of 29 that is too damped to count as a plasmon. The lowest zero that is sharp, or has little loss, is the plasmon at 13.38 eV.", "For light polarised along c, the ε₂ of the transitions between bands is already over 1 at 0.3 eV, the lowest energy that is looked at, so no onset is given. A clear window, in which it stays under 1 just above the plasmon, is looked for only where the plasmon lies under 5 eV.", "At 633 nm, by axis, ε is 1.2 + 22i along a, −0.15 + 24i along b and 1.6 + 22i along c. Depending on the polarisation, it reflects 54% along a, 57% along b and 54% along c, a contrast of 3 points.", "The absorption of a small sphere of it in water has no strong, clear peak between 0.5 and 5 eV, but rises to 39 μm² per μm³ by 5 eV. The sphere's plasmon needs ε₁ near −3.5 and a small ε₂.", "From 0.3 eV, the lowest energy that is looked at, to 1.29 eV, ε₁ is negative for one polarisation and positive for another, and that is the widest of several such stretches. But to count as hyperbolic it has to be larger in size than ε₂ in both, and no such range is 0.05 eV wide. Within that stretch it comes nearest at 0.30 eV, where ε is 52 + 75i along a, 32 + 70i along b and −76 + 111i along c."]}, "run_times": {"this_property": ["r²SCAN single point with independent-particle optics (22 atoms, 160 k-points, 80-point k-mesh for the optics, 335 bands, k·p interpolation between the k-points): 2.6 min on 16 vCPUs (Intel Xeon)."]}}